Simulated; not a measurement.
{"formula": "MgZnO2", "space_group": "R-3m", "property": "point defect", "of": {"defect": "Li on Mg's site"}, "method": {"name": "r²SCAN supercell at one k-point, searched from several starting structures in PBEsol, relaxed in VASP, given its energies by single points in our DFT code, corrected for its size, and set against HSE06's band edges", "program": "VASP 6.6.1 for the supercells' structures, with our DFT code for their energies, our DFT code for the band edges and the permittivity, and pydefect 0.10.1 for the correction", "known_error": "Twenty-four acceptors' levels were 0.26 eV from measured ones on average, and mostly too deep, and localised holes were up to 0.8 eV too deep; formation energies were 0.5 eV off for Schottky and Frenkel pairs, nearly all in halides, and a like calculation of neutral oxygen vacancies was 0.8 eV off. All those tests but the oxygen vacancies' had VASP's energies for the supercells, and not our DFT code's. The cells weren't relaxed again in our DFT code, which would usually change the energies only slightly."}, "notes": ["Charges from +1 to −1 were calculated, in a supercell of 80 atoms whose images lie 9.9 Å apart. There, at one mean-value k-point, away from Γ, VASP relaxed nine defect structures with PBEsol, and then, with r²SCAN, the best at each charge that the defect held. A relaxation stops, often at its first step in the second functional, once it is predicted to gain under 4 meV more in the first or 8 meV in the second, and that gain is counted. One that runs out of steps may have up to 50 meV left. The size correction (after Kumagai and Oba) uses a static permittivity of 14.0 to 16.5 by axis.", "The remaining notes are on the crystal's structure and ground state.", "The gap in r²SCAN is typically 20 to 30% too narrow, by our tests."], "caution": "Some of these results are doubtful; see the notes after them.", "structure": {"cell": {"a": 3.001, "c": 14.626}, "sites": [["Mg", "3a", 0, 0, 0], ["Zn", "3b", 0, 0, 0.5], ["O", "6c", 0, 0, 0.2523]], "relaxed_in": "r²SCAN", "starting_structure": "a calculated one from the Alexandria database"}, "values": {"host_band_gap_eV": 4.47, "stable_charges": [0, -1], "further_charges_may_be_stable": true, "transition_levels": [{"charges": "0/-1", "above_valence_band_eV": 0.89, "below_conduction_band_eV": 3.58, "kind": "hole localised at the defect"}], "formation_energy_with_fermi_level_at_valence_band_top_eV": {"+1": null, "0": 1.08, "-1": 1.98}, "formation_energy_with_fermi_level_in_mid_gap_eV": -0.26, "growth_for_these_energies": {"favours_the_defect": "most", "chemical_potentials_from_elements_at_0_K_eV": {"Li": -2.47, "Mg": -4.85}, "in_equilibrium_with": ["the phases into which the crystal would decompose, in its place", "O₂ gas at 1000 K and 1 bar", "solid MgO from the Materials Project", "solid ZnO from the Materials Project", "solid Li₁₀Zn₄O₉ from the Materials Project"]}, "unpaired_electrons": {"0": 1, "-1": 0}}, "ground_state": {"method": "r²SCAN", "program": "our DFT code", "energy_above_hull_meV_per_atom": 50, "magnetic_order": "none"}, "notes_on_the_results": {"notes": ["Aligned by the mean electrostatic potential, HSE06's valence-band top lies 0.92 eV below r²SCAN's, and its conduction-band bottom 0.19 eV above r²SCAN's, whose gap is 3.36 eV with the supercell's settings. Unless it is said below, a deep level stays put while those edges move, so its depth changes by that edge's shift.", "The formation energies and levels are from single points in our DFT code with r²SCAN, at the same k-point, on the structures that VASP relaxed: the perfect cell's and the defect's at charges of +1 and −1, and also as the trapped hole distorts it. The elements' energies are our DFT code's too, as the chemical potentials are. The structures, the spins, the orbitals that decide which states count and the relaxation that follows a capture are VASP's. So are r²SCAN's own gap and band edges above, and the energy by which the perfect crystal traps a carrier, which therefore compares only roughly with the energies here.", "At the level (0/−1) the hole is localised on and around one Zn (one with 6 O neighbours). Its energy is taken from the orbital that it empties, in the distorted cell with that orbital filled, since r²SCAN would spread it out, and moves with the valence-band top from r²SCAN to HSE06. In our tests holes that spread this far over their neighbours came out 0.2 to 0.3 eV too deep in a cell of the usual size. It isn't known whether the defect can turn positive, since no starting structure put a second hole into the first one's distortion.", "At a charge of −1, it has 6 O at 2.14 to 2.17 Å, where Mg had 6 O at 2.10 Å. At a charge of 0 the defect has the localised hole. 31% of its orbital is on one Zn, with 43% in all on three O nearby. The Zn's 6 bonds to O, of 2.08 to 2.15 Å, shorten by between 0.02 and 0.14 Å.", "At a charge of +1 it or the atoms near it can rearrange, but the best such structure that was found didn't come out stable: it has 6 O at 1.90 to 2.25 Å, where Mg had 6 O at 2.10 Å, and lies 0.3 Å off the site, and two O have formed a bond of 1.58 Å.", "These energies put the crystal 50 meV per atom above its competing phases of other formulas, so it is taken as level with them, which narrows the chemical potentials' range or fixes them.", "The following capture's numbers are only for information, and aren't settled, since the carrier is loosely trapped, and in GaN such a one's emission came out 0.8 eV too low. At a charge of 0 the defect can capture an electron from the conduction-band bottom, which frees 3.57 eV. The atoms then move, by 1.3 amu^½ Å in mass-weighted distance, and give 0.82 eV to phonons, so the emission peaks at 2.75 eV. Of that relaxation, 0.36 eV is the correction for the cell's size, mostly for the ions' polarisation beyond it. The motion and its forces are only those within the cell. By the forces that set off that motion, the phonons' mean energy is 66 meV, and so the Huang–Rhys factor is 12. That makes the band 0.55 eV wide at half its height in the cold, and 0.59 eV at 300 K. The two states' parabolas cross 2.3 eV up, which is the classical barrier to capture without light. Any error in HSE06's gap passes into these energies.", "By this method a hole also traps itself in the perfect crystal, by 0.42 eV, so no more than the rest of its depth binds it to the defect.", "O₂ is taken as no richer than at 1000 K and 1 bar, and all else is at 0 K. With the Fermi level less than 2.49 eV below the conduction-band bottom its energy is below zero, so it would form until it had pushed the Fermi level back. No growth is in equilibrium with so unstable a crystal. Its own atoms' chemical potentials are on average 0.05 eV higher than those that are used, and one element's may be many times that, which would shift the formation energies, but not the levels.", "Only the nearest neighbours are listed, so longer bonds may be left out. HSE06 often makes so wide a gap too narrow, by a few tenths of an eV or, in the widest, by over 2 eV, so levels may lie further from one edge or both than is given, and one just inside the true gap may be missed. The edges' error also passes into the formation energies of charged states, and of those with a shallow or localised carrier.", "With two or more holes, this defect may have a lower structure than the search found, since two O atoms can then bond, and not every pair was tried. So the values that this is likeliest to change aren't given, and the others are for the structures that were found."]}, "run_times": {"this_property": ["Our DFT code, r²SCAN single point, 5 runs: from 5 s (4 atoms, 256 k-points) to 13 s (80 atoms, 1 k-point) on 4 vCPUs, summing to 50 s.", "Our DFT code, HSE06 single point with band energies (4 atoms, 196 k-points, bands at 2 k-points): 9 s on 16 vCPUs (AMD EPYC).", "Our DFT code, r²SCAN single point with band energies, 2 runs (4 atoms, 500 k-points): 2 s (bands at 30 k-points) and 3 s (bands at 4 k-points) on 4 vCPUs.", "Our DFT code, r²SCAN DFPT Γ-point phonons, permittivity and Born charges with their ground state (4 atoms, 256 k-points, further k-points of its own for the field's response): 10 s on 4 vCPUs (AMD EPYC).", "pydefect, finite-size charge corrections, 13 runs: 2 s each on 4 vCPUs, summing to 26 s.", "Its runs, timed or not, include those on the perfect crystal, and any on an element, but not those behind its hull of competing phases."]}}